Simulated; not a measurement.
{"series": "Guests put into the same voids of amorphous W₂C, in which only the guest changes", "guest": "Li", "host": "amorphous W₂C", "what": "One extra Li atom, put in turn into each cell's roomiest void and the roomiest that lies 4.5 Å or more from that, and the lowest way that was found out of the place in which it comes to rest. That can be the site of a host atom, which it has pushed away. These are single hops, often uphill or with neighbours moving too, and not a path across the film.", "method": "Plane-wave PAW DFT in our DFT code, in neutral cells at the host's own lattice, with a Gaussian smearing of 0.1 eV and no vibrational terms. r²SCAN relaxed the atoms to about 0.025 eV/Å, and ran climbing-image elastic bands to 0.06, at the one k-point (¼, ¼, ¼) and without the program's default test that a top has only one unstable direction. Its energies are single points with a search for lower electronic states, on a shifted 2×2×2 mesh, with a smooth cutoff centred on 510 eV, and are extrapolated to no smearing. PBEsol and RPBE have the same structures, scaled to the host's volume in that functional, with no relaxation or search of their own, so a very low barrier can come out negative. They start from r²SCAN's state, or for a foreign guest from V to Ni afresh, with a moment on it.", "search": "The learned potential PET-MAD-S 1.6 let the guest fall, up to six times, to any lower state that it found within 2 Å or behind a barrier under 0.3 eV. It then pulled it in up to 16 directions until it rested in a well 2 Å or more away, and relaxed up to six of those paths. r²SCAN ran up to four of the lowest. From r²SCAN's start, another learned potential then made bands to up to 32 points around the guest, and r²SCAN ran up to three of the lowest. Where r²SCAN met a lower start, both searches proposed again from there, for up to six rounds in all. r²SCAN's lowest band from the last start that moves the guest 1.8 Å or more is given, with any that ends in a well preferred. In 2 of the voids a like guest's result pointed to a much lower path or site, so its path, or its whole structure with this guest in its place, was tried too, with more rounds from any lower start. ", "definitions": "The solution energy is the cell's with the guest, less the host's and that of an atom of the guest's element. Where the host relaxed to a lower state once the guest was taken out, that state is the reference (host_settled_by_eV). The barrier is the path's top over its start, and the top over the element is the sum of those two. Any settling of the glass along the path counts in its top and end. An element's reference is its crystal, relaxed in each functional: body-centred cubic Li. A rate is (kT/h) exp(−barrier/kT), with that prefactor assumed, for a guest that is already at the start. It ignores the hop back, and so is no rate of diffusion. Neighbours lie within 0.45 Å of the sum of the two covalent radii. Charges and volumes are Bader's, and are null where the program warned of unstable basins at or beside the guest, and for Be, whose charges proved erratic. Moments are Hirshfeld's, and in a host that is otherwise no magnet a small one on the cell alone may be an artefact. atoms_near lists those within 3.6 Å of the guest, by their x, y and z from it in Å. band is at the one k-point, and gives each image's distance of the guest from its start in Å, and its energy in eV. Of the other bands, an unfinished one was usually stopped as too high, so its top is no saddle, and one to no well ends under 0.05 eV below its top. band's_warnings are the program's own codes. estimated_change_at_a_relaxed_volume_eV comes from the pressures and the bulk modulus, and isn't included in any value.", "lab_check": "This missed its check. It rests on three loose measurements of Cu's activation energy, with a mark of 25% on average. The last probably includes the energy of solution, and our mean top over the element is 58% under it. We found no value that we could use for amorphous Ta–N, Ta–Si–N, Ti–Si–N, W–N or a carbide. In 32 scored cases in metallic glasses the same barrier was on average 53% off, and too low in all. So these single hops' barriers and rates shouldn't be taken for those of long-range diffusion. No solution energy was checked.", "known_errors": "Sites differ, so in nitrides and carbides a case's mean solution energy has a standard error of about 0.24 eV (34% of its typical size), and its mean barrier one of 0.23 eV (18%). In other hosts those are 0.16 eV (26%) and 0.18 eV (16%). A missed path leaves a barrier too high, and a missed site leaves a solution energy too high and usually its barrier too low. A settling of the glass that no run exposed counts as binding, and leaves a solution energy too low. The later rounds of the search lowered the first round's top by over 0.1 eV in 161 of 791 voids. In 5% of hops the motion across the top is chiefly the host's, so the barrier of the guest's own step may differ. In 15 cases, a search twice as hard from another seed moved 90 solution energies by a mean of 0.24 eV (31% of their mean size): 22 down and 14 up by over 0.1 eV, and at worst by 2.0. It moved 88 barriers by a mean of 0.29 eV (22% of their mean size): 22 down and 24 up by over 0.1 eV, and at worst by 2.5. It moved those 15 cases' mean barriers by a mean of 0.16 eV (12% of their mean size). Going from the one k-point to the mesh moved 1309 barriers of voids and vacancies by a mean of 0.05 eV (5% of their mean size), and a 3×3×3 mesh then moved 16 voids' barriers by a mean of 0.02 eV (1% of their mean size). VASP's r²SCAN, on the same structures, differed from 23 barriers by a mean of 0.005 eV (0.5% of their mean size). The test of a top's order left 13 voids' barriers unchanged, 12 of them in metallic glasses. Three more, in trial cells of nitrides, gave no comparison, as the repeat found a lower start. No larger cell was tried.", "the_host": {"cells": "3 periodic cells with no surface, chosen from four or five for a low energy and no strong Bragg peak, though so small a cell can be partly ordered or demixed. Learned potentials quenched them from the melt (NEP89, under 1 GPa, at about 200 and 800 K/ps). The learned PET-MAD-S 1.6 annealed each briefly and kept whichever of 510 or more local disturbances, swaps of unlike atoms among them, lowered it, and r²SCAN relaxed it to about zero stress. Such a glass can still settle further, and a deposited film can be more porous, less pure or crystalline.", "atoms_in_a_cell": {"C": 36, "W": 72}, "in_r²SCAN_without_spin": {"density_g_cm3": 16.52, "one_cell's_rough_bulk_modulus_GPa": 310, "states_at_the_Fermi_level_per_eV_and_atom": 0.44, "mean_Bader_charges_e": {"C": -1.6, "W": 0.8}}}, "over_the_voids": {"solution_energy_eV": {"count": 6, "mean": {"PBEsol": -0.11, "RPBE": -0.02}, "r²SCAN's_range": [-0.75, 0.27], "r²SCAN's_standard_error": 0.15, "methods'_agreement_beyond_0.05_eV": {"on_each_member's_sign": {"agree": 4, "disagree": 1, "too_close_to_tell": 1}, "on_each_pair's_order": {"agree": 12, "disagree": 0, "too_close_to_tell": 3}}}, "barrier_eV": {"count": 6, "mean": {"r²SCAN": 2.24, "PBEsol": 2.36, "RPBE": 2.18}, "r²SCAN's_range": [1.17, 3.65], "r²SCAN's_standard_error": 0.37, "methods'_agreement_beyond_0.05_eV": {"on_each_member's_sign": {"agree": 6, "disagree": 0}, "on_each_pair's_order": {"agree": 13, "disagree": 1, "too_close_to_tell": 1}}}, "top_over_the_element_eV": {"count": 6, "mean": {"r²SCAN": 2.15, "PBEsol": 2.25, "RPBE": 2.16}, "r²SCAN's_range": [1.18, 3.45], "r²SCAN's_standard_error": 0.3, "methods'_agreement_beyond_0.05_eV": {"on_each_member's_sign": {"agree": 6, "disagree": 0}, "on_each_pair's_order": {"agree": 13, "disagree": 0}}}}, "voids": [{"cell": 1, "doubts": ["Some of these results are doubtful; see the notes after them."], "solution_energy_eV": {"r²SCAN": 0.0, "RPBE": 0.08}, "barrier_eV": {"r²SCAN": 1.17, "PBEsol": 1.36, "RPBE": 1.2}, "top_over_the_element_eV": {"r²SCAN": 1.18, "PBEsol": 1.27, "RPBE": 1.28}, "end_over_start_eV": {"r²SCAN": 0.87, "PBEsol": 1.08, "RPBE": 0.93}, "log10_of_the_hop's_rate_per_s": {"100 °C": {"r²SCAN": -3.0, "PBEsol": -5.4, "RPBE": -3.3, "spread": 2.4}, "400 °C": {"r²SCAN": 4.4, "PBEsol": 3.0, "RPBE": 4.2, "spread": 1.4}}, "host_settled_by_eV": {"r²SCAN": 0.64}, "in_r²SCAN": {"start's_distance_from_the_void_Å": 0.4, "at_the_start": {"neighbours": {"C": {"count": 3, "shortest_Å": 2.08, "mean_Å": 2.18}, "W": {"count": 10, "shortest_Å": 2.42, "mean_Å": 2.75}}, "charge_e": 0.82, "volume_Å³": 2.5, "moment_μB": 0.0}, "host_atoms_displaced_over_1_Å_at_the_start": {"C": 1}, "rise_in_the_cell's_pressure_on_insertion_GPa": 1.05, "estimated_change_at_a_relaxed_volume_eV": {"solution_energy": -0.01, "barrier": -0.01}, "at_the_top": {"neighbours": {"C": {"count": 2, "shortest_Å": 1.86, "mean_Å": 1.89}, "W": {"count": 8, "shortest_Å": 2.38, "mean_Å": 2.73}}, "charge_e": 0.82, "volume_Å³": 2.6, "moment_μB": 0.0}, "moving_most_across_the_top": "the guest", "at_the_end": {"neighbours": {"C": {"count": 4, "shortest_Å": 1.95, "mean_Å": 2.08}, "W": {"count": 7, "shortest_Å": 2.41, "mean_Å": 2.66}}, "charge_e": 0.82, "volume_Å³": 2.4, "moment_μB": 0.0}, "jump_Å": 1.9, "neighbours_left_behind": 6, "other_atoms_that_moved_over_1_Å": ["W 1.3", "C 1.2"], "band": [[0.0, 0.0], [0.0, 0.19], [0.0, 0.83], [0.1, 0.84], [0.1, 0.87], [0.1, 0.95], [0.4, 1.06], [0.9, 1.2], [1.5, 1.03], [1.9, 0.87]], "other_bands'_tops_eV": ["2.43", "2.45", "2.60", "2.68 (unfinished)", "2.99 (unfinished)", "3.47 (unfinished)", "2.94 (unfinished)"], "proposed_paths_that_gave_no_band": 1, "moved_with_spin": false, "rise_in_the_cell's_pressure_from_start_to_top_GPa": 0.3}, "notes_on_the_results": {"doubts": ["The host settled by 0.6 eV around this guest, so its cell is no longer quite the one that other guests met."]}}, {"cell": 1, "doubts": ["Some of these results are doubtful; see the notes after them."], "solution_energy_eV": {"r²SCAN": 0.27, "PBEsol": 0.11, "RPBE": 0.33}, "barrier_eV": {"r²SCAN": 1.93, "PBEsol": 2.14}, "top_over_the_element_eV": {"r²SCAN": 2.2, "PBEsol": 2.25, "RPBE": 2.15}, "end_over_start_eV": {"r²SCAN": 1.35, "PBEsol": 1.67, "RPBE": 1.24}, "log10_of_the_hop's_rate_per_s": {"100 °C": {"r²SCAN": -13.2, "PBEsol": -16.0, "RPBE": -11.7, "spread": 4.3}, "400 °C": {"r²SCAN": -1.3, "PBEsol": -2.9, "RPBE": -0.5, "spread": 2.4}}, "host_settled_by_eV": {"r²SCAN": 0.74}, "in_r²SCAN": {"start's_distance_from_the_void_Å": 0.7, "at_the_start": {"neighbours": {"C": {"count": 2, "shortest_Å": 1.84, "mean_Å": 2.05}, "W": {"count": 10, "shortest_Å": 2.27, "mean_Å": 2.74}}, "charge_e": 0.81, "volume_Å³": 2.5, "moment_μB": 0.0, "atoms_near": "C 0.88 -0.80 1.40; C -1.34 1.67 0.71; W -1.45 1.07 -1.38; W 0.03 0.91 2.34; W 1.45 -2.15 -0.08; W 0.18 -1.34 -2.25; W -1.01 -1.97 1.51; W 1.11 1.65 -1.99; W 2.65 0.30 0.88; W 0.41 2.75 0.42; C 2.27 2.00 -0.20; W -2.76 0.30 1.34; W -2.74 -1.21 -1.22; C -1.69 -0.62 -3.03; C 1.46 0.02 -3.22"}, "host_atoms_displaced_over_1_Å_at_the_start": {}, "rise_in_the_cell's_pressure_on_insertion_GPa": 0.76, "estimated_change_at_a_relaxed_volume_eV": {"solution_energy": -0.01, "barrier": -0.08}, "at_the_top": {"neighbours": {"C": {"count": 2, "shortest_Å": 2.01, "mean_Å": 2.18}, "W": {"count": 8, "shortest_Å": 2.52, "mean_Å": 2.73}}, "charge_e": 0.83, "volume_Å³": 2.8, "moment_μB": 0.0, "atoms_near": "C 1.74 0.44 0.91; C -1.74 -1.53 -0.45; W 2.29 -0.93 -0.48; W -1.98 1.34 1.06; W -0.50 2.11 -1.53; W -0.82 -2.21 1.24; W -1.99 -0.03 -1.78; C -1.78 -0.44 2.14; C 1.06 -2.60 0.34; W 1.00 -0.17 -2.66; W 0.86 2.06 1.88; C -0.57 2.83 0.40; W -0.10 -2.65 -1.40"}, "moving_most_across_the_top": "W, 2.7 Å from the guest", "at_the_end": {"neighbours": {"C": {"count": 4, "shortest_Å": 2.07, "mean_Å": 2.25}, "W": {"count": 8, "shortest_Å": 2.63, "mean_Å": 2.9}}, "charge_e": 0.86, "volume_Å³": 2.9, "moment_μB": 0.0}, "jump_Å": 2.06, "neighbours_left_behind": 5, "other_atoms_that_moved_over_1_Å": ["W 2.2"], "band": [[0.0, 0.0], [0.5, 0.24], [0.8, 1.22], [1.0, 1.72], [1.3, 1.79], [1.5, 1.96], [1.6, 1.75], [1.8, 1.59], [1.9, 1.48], [2.1, 1.44]], "other_bands'_tops_eV": ["2.78", "2.97", "2.98 (unfinished)", "3.33 (unfinished)", "3.33 (unfinished)", "3.61 (unfinished)"], "moved_with_spin": false, "rise_in_the_cell's_pressure_from_start_to_top_GPa": 1.71}, "notes_on_the_results": {"doubts": ["The host settled by 0.7 eV around this guest, so its cell is no longer quite the one that other guests met."]}}, {"cell": 2, "solution_energy_eV": {"r²SCAN": 0.17, "PBEsol": 0.1, "RPBE": 0.27}, "barrier_eV": {"r²SCAN": 1.63, "PBEsol": 1.85, "RPBE": 1.6}, "top_over_the_element_eV": {"r²SCAN": 1.8, "RPBE": 1.87}, "end_over_start_eV": {"r²SCAN": 1.51, "PBEsol": 1.59, "RPBE": 1.46}, "log10_of_the_hop's_rate_per_s": {"100 °C": {"r²SCAN": -9.2, "PBEsol": -12.1, "RPBE": -8.8, "spread": 3.3}, "400 °C": {"r²SCAN": 0.9, "PBEsol": -0.7, "RPBE": 1.1, "spread": 1.8}}, "in_r²SCAN": {"start's_distance_from_the_void_Å": 0.3, "at_the_start": {"neighbours": {"C": {"count": 3, "shortest_Å": 2.02, "mean_Å": 2.17}, "W": {"count": 9, "shortest_Å": 2.36, "mean_Å": 2.71}}, "charge_e": 0.81, "volume_Å³": 2.5, "moment_μB": 0.0}, "host_atoms_displaced_over_1_Å_at_the_start": {}, "rise_in_the_cell's_pressure_on_insertion_GPa": 1.22, "estimated_change_at_a_relaxed_volume_eV": {"solution_energy": -0.02, "barrier": -0.06}, "at_the_top": {"neighbours": {"C": {"count": 2, "shortest_Å": 1.94, "mean_Å": 1.99}, "W": {"count": 9, "shortest_Å": 2.34, "mean_Å": 2.74}}, "charge_e": 0.79, "volume_Å³": 2.4, "moment_μB": 0.0, "atoms_near": "C -0.68 0.99 1.53; C 0.74 -0.45 -1.84; W -1.56 -1.00 1.43; W 2.15 0.79 -0.64; W -1.04 0.99 -1.90; W 1.11 0.16 2.11; W -0.29 -2.14 -1.13; C 0.63 2.31 -1.56; W -2.41 1.73 0.62; C 2.40 1.50 1.31; W 0.55 -2.76 1.38; W 2.77 -1.64 0.41; W -3.10 -0.92 -0.76; C -3.08 1.28 -1.30"}, "moving_most_across_the_top": "the guest", "at_the_end": {"neighbours": {"C": {"count": 2, "shortest_Å": 1.94, "mean_Å": 2.11}, "W": {"count": 8, "shortest_Å": 2.26, "mean_Å": 2.52}}, "charge_e": 0.77, "volume_Å³": 2.2, "moment_μB": 0.0}, "jump_Å": 2.8, "neighbours_left_behind": 8, "other_atoms_that_moved_over_1_Å": [], "band": [[0.0, 0.0], [0.4, 0.17], [0.7, 0.31], [1.3, 0.21], [1.8, 0.75], [2.1, 1.54], [2.4], [2.6, 1.74], [2.8, 1.64]], "other_bands'_tops_eV": ["2.97", "2.13 (unfinished)", "2.98 (unfinished)"], "moved_with_spin": false, "rise_in_the_cell's_pressure_from_start_to_top_GPa": 1.24}}, {"cell": 2, "barrier_eV": {"PBEsol": 1.88, "RPBE": 1.87}, "end_over_start_eV": {"PBEsol": 1.84, "RPBE": 1.84}, "log10_of_the_hop's_rate_per_s": {"100 °C": {"r²SCAN": -14.8, "PBEsol": -12.5, "RPBE": -12.3, "spread": 2.5}, "400 °C": {"r²SCAN": -2.2, "PBEsol": -0.9, "RPBE": -0.8, "spread": 1.4}}, "in_r²SCAN": {"start's_distance_from_the_void_Å": 0.9, "at_the_start": {"neighbours": {"C": {"count": 3, "shortest_Å": 2.01, "mean_Å": 2.1}, "W": {"count": 10, "shortest_Å": 2.46, "mean_Å": 2.78}}, "charge_e": 0.82, "volume_Å³": 2.5, "moment_μB": 0.0}, "host_atoms_displaced_over_1_Å_at_the_start": {"C": 1}, "rise_in_the_cell's_pressure_on_insertion_GPa": 1.87, "estimated_change_at_a_relaxed_volume_eV": {"solution_energy": -0.05, "barrier": -0.02}, "at_the_top": {"neighbours": {"C": {"count": 2, "shortest_Å": 2.18, "mean_Å": 2.26}, "W": {"count": 8, "shortest_Å": 2.27, "mean_Å": 2.66}}, "charge_e": 0.8, "volume_Å³": 2.6, "moment_μB": 0.0, "atoms_near": "C 0.69 -1.54 1.39; W 1.15 -1.81 -0.74; C -1.30 0.48 -1.88; W -0.82 2.14 -0.58; W -0.69 0.75 2.15; W 0.83 0.56 -2.35; W -1.24 -2.15 0.91; W -2.88 -0.01 -0.42; C -2.35 -0.52 1.64; C -0.04 2.58 1.42; W -1.18 -1.64 -2.15; W 2.61 -0.82 1.67; C 2.45 1.62 -1.62; C -2.73 2.06 0.19; C 0.95 -1.50 -2.94; W 2.11 2.09 1.83; W 3.33 -0.15 -1.26"}, "moving_most_across_the_top": "the guest", "at_the_end": {"neighbours": {"C": {"count": 2, "shortest_Å": 1.95, "mean_Å": 2.22}, "W": {"count": 7, "shortest_Å": 2.34, "mean_Å": 2.43}}, "charge_e": 0.77, "volume_Å³": 2.3, "moment_μB": 0.0}, "jump_Å": 2.71, "neighbours_left_behind": 9, "other_atoms_that_moved_over_1_Å": ["C 1.4"], "band": [[0.0, 0.0], [0.0, 0.4], [0.0, 0.32], [0.1, 0.4], [0.6, 1.08], [1.2, 1.74], [1.9, 2.15], [2.4, 2.04], [2.7, 1.93]], "other_bands'_tops_eV": ["2.21", "3.14", "2.01 (to no well)", "3.10 (to no well)", "3.10 (unfinished)"], "moved_with_spin": false, "rise_in_the_cell's_pressure_from_start_to_top_GPa": 0.3}}, {"cell": 3, "doubts": ["Some of these results are doubtful; see the notes after them."], "solution_energy_eV": {"r²SCAN": -0.75, "PBEsol": -0.69, "RPBE": -0.66}, "barrier_eV": {"r²SCAN": 3.0, "PBEsol": 2.93, "RPBE": 2.91}, "top_over_the_element_eV": {"r²SCAN": 2.25, "PBEsol": 2.24, "RPBE": 2.25}, "end_over_start_eV": {"r²SCAN": 2.74, "PBEsol": 2.63, "RPBE": 2.67}, "log10_of_the_hop's_rate_per_s": {"100 °C": {"r²SCAN": -27.6, "PBEsol": -26.7, "RPBE": -26.5, "spread": 1.1}, "400 °C": {"r²SCAN": -9.3, "PBEsol": -8.8, "RPBE": -8.7, "spread": 0.6}}, "in_r²SCAN": {"start's_distance_from_the_void_Å": 0.4, "at_the_start": {"neighbours": {"C": {"count": 2, "shortest_Å": 1.93, "mean_Å": 1.93}, "W": {"count": 10, "shortest_Å": 2.59, "mean_Å": 2.85}}, "charge_e": 0.82, "volume_Å³": 2.6, "moment_μB": 0.0}, "host_atoms_displaced_over_1_Å_at_the_start": {"C": 1}, "rise_in_the_cell's_pressure_on_insertion_GPa": 2.02, "estimated_change_at_a_relaxed_volume_eV": {"solution_energy": -0.06, "barrier": -0.01}, "at_the_top": {"neighbours": {"C": {"count": 2, "shortest_Å": 1.98, "mean_Å": 2.13}, "W": {"count": 10, "shortest_Å": 2.45, "mean_Å": 2.89}}, "charge_e": 0.83, "volume_Å³": 2.8, "moment_μB": 0.0}, "moving_most_across_the_top": "C, 6.9 Å from the guest", "at_the_end": {"neighbours": {"C": {"count": 2, "shortest_Å": 2.2, "mean_Å": 2.28}, "W": {"count": 9, "shortest_Å": 2.42, "mean_Å": 2.7}}, "charge_e": 0.81, "volume_Å³": 2.6, "moment_μB": 0.0}, "jump_Å": 3.48, "neighbours_left_behind": 9, "other_atoms_that_moved_over_1_Å": ["W 1.2"], "band": [[0.0, 0.0], [0.3, 0.3], [0.6, 1.66], [1.0, 2.26], [1.7, 2.68], [2.2, 2.9], [2.5, 2.91], [2.6, 2.96], [2.8, 2.92], [3.0, 2.96], [3.5, 2.75]], "other_bands'_tops_eV": ["3.03", "3.55", "3.17 (unfinished)", "3.17 (unfinished)", "4.09 (unfinished)"], "moved_with_spin": false, "rise_in_the_cell's_pressure_from_start_to_top_GPa": 0.11}, "notes_on_the_results": {"doubts": ["The motion across the top is chiefly that of other atoms, so the barrier of the hopping atom's own step may differ."]}}, {"cell": 3, "took_the_site_of_a_host_atom": "W", "solution_energy_eV": {"r²SCAN": -0.2, "PBEsol": -0.12, "RPBE": -0.19}, "barrier_eV": {"r²SCAN": 3.65, "PBEsol": 3.99, "RPBE": 3.68}, "top_over_the_element_eV": {"r²SCAN": 3.45, "PBEsol": 3.88, "RPBE": 3.49}, "end_over_start_eV": {"r²SCAN": 3.21, "PBEsol": 3.38, "RPBE": 3.17}, "log10_of_the_hop's_rate_per_s": {"100 °C": {"r²SCAN": -36.4, "PBEsol": -41.1, "RPBE": -36.8, "spread": 4.7}, "400 °C": {"r²SCAN": -14.2, "PBEsol": -16.8, "RPBE": -14.4, "spread": 2.6}}, "in_r²SCAN": {"start's_distance_from_the_void_Å": 2.1, "at_the_start": {"neighbours": {"C": {"count": 3, "shortest_Å": 2.15, "mean_Å": 2.24}, "W": {"count": 12, "shortest_Å": 2.76, "mean_Å": 3.03}}, "charge_e": 0.86, "volume_Å³": 3.0, "moment_μB": 0.0, "atoms_near": "C -0.13 -2.12 -0.35; C -0.53 2.14 0.06; C -2.15 0.31 -0.96; W 2.02 -0.17 -1.87; C 2.65 -0.68 0.38; W 1.09 2.24 -1.27; W -2.29 -1.67 -0.44; W -0.69 -2.30 1.57; W -2.38 1.34 0.92; W 0.30 2.15 1.89; C -2.44 -0.56 1.80; W 1.88 -0.60 2.43; W -0.81 -0.01 3.09; W 1.91 -2.61 -0.01; W 2.89 1.37 0.46; W 0.13 -2.26 -2.32; W -1.75 2.25 -1.59; W -1.76 -0.30 -2.90"}, "host_atoms_displaced_over_1_Å_at_the_start": {"W": 1}, "rise_in_the_cell's_pressure_on_insertion_GPa": 2.76, "estimated_change_at_a_relaxed_volume_eV": {"solution_energy": -0.11, "barrier": -0.15}, "at_the_top": {"neighbours": {"C": {"count": 3, "shortest_Å": 1.91, "mean_Å": 2.12}, "W": {"count": 8, "shortest_Å": 2.24, "mean_Å": 2.77}}, "charge_e": 0.81, "volume_Å³": 2.5, "moment_μB": 0.0}, "moving_most_across_the_top": "the guest", "at_the_end": {"neighbours": {"C": {"count": 3, "shortest_Å": 1.99, "mean_Å": 2.03}, "W": {"count": 7, "shortest_Å": 2.26, "mean_Å": 2.55}}, "charge_e": 0.79, "volume_Å³": 2.3, "moment_μB": 0.0}, "jump_Å": 3.33, "neighbours_left_behind": 11, "other_atoms_that_moved_over_1_Å": [], "band": [[0.0, 0.0], [0.0, 0.1], [0.4, 0.58], [1.2, 1.74], [1.9, 2.86], [2.6, 3.45], [3.1, 3.27], [3.2, 3.13], [3.3, 3.03]], "other_bands'_tops_eV": ["3.47", "3.47", "3.93 (unfinished)", "4.07 (unfinished)"], "moved_with_spin": false, "rise_in_the_cell's_pressure_from_start_to_top_GPa": 1.52}}], "run_times": ["a search for paths on the learned potential PET-MAD-S 1.6 (109 atoms): 2,402 s on 16 vCPUs (AMD EPYC).", "r²SCAN relaxations and elastic bands in our DFT code, for a guest in a void, 21 runs (109 atoms): 12 to 87 s each on one H100.", "searches for saddles and their ends with a learned potential, and not DFT, 8 runs (109 atoms): 42 to 131 s each on one shared H100.", "a search for paths on the learned potential PET-MAD-S 1.6, 3 runs (109 atoms): 1,942 to 2,174 s each on 4 vCPUs (AMD EPYC).", "searches for lower electronic states, and single points in r²SCAN, PBEsol and RPBE, in our DFT code, 8 runs (108 to 109 atoms): 29 to 89 s each on one H100.", "r²SCAN relaxation of an element's crystal in our DFT code (1 atoms): 8 s on 8 vCPUs (AMD EPYC).", "PBEsol relaxation of an element's crystal in our DFT code (1 atoms): 7 s on 8 vCPUs (AMD EPYC).", "RPBE relaxation of an element's crystal in our DFT code (1 atoms): 6 s on 8 vCPUs (AMD EPYC).", "searches for lower electronic states, and single points in r²SCAN, PBEsol and RPBE, in our DFT code, 3 runs (108 atoms): 27 to 38 s each on one H200."]}